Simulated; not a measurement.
{"formula": "Na2BaSnTe4", "space_group": "I-42m", "property": "effective masses", "method": {"name": "r²SCAN+rVV10 without spin–orbit coupling or phonons, as the bare bands' conductivity masses, averaged over each edge's carriers at 300 K", "program": "The DFT code and BoltzTraP2 26.3.1", "known_error": "In our tests against HSE06 with spin–orbit coupling, r²SCAN's mean masses were 8% off for the electrons of 12 semiconductors and 13% off for the holes of nine, which were mostly too light."}, "notes": ["A carrier's mass is the harmonic mean over directions.", "The distance to the next band is the least at one k-point, among the states within 0.1 eV of the edge.", "Coordinates of k are in the reciprocal axes of the conventional cell.", "The remaining notes are on the crystal's structure and ground state.", "Without spin–orbit coupling, a narrow gap in r²SCAN+rVV10 of a compound of Sb, Te, Hg or Tl can be too wide as well as too narrow."], "structure": {"cell": {"a": 7.946, "c": 8.451}, "sites": [["Na", "4c", 0, 0.5, 0], ["Ba", "2a", 0, 0, 0], ["Sn", "2b", 0, 0, 0.5], ["Te", "8i", 0.205, 0.205, 0.3189]], "relaxed_in": "r²SCAN+rVV10", "starting_structure": "a calculated one, made by putting other elements into a structure from the Materials Project or the Crystallography Open Database and relaxing it with the learned potential PET-OMat"}, "values": {"electron_mass_mₑ": 0.37, "electron_masses_by_direction_mₑ": {"in the ab plane": 0.39, "along c": 0.33}, "electron_density_of_states_mass_mₑ": 0.36, "effective_density_of_conduction_states_at_300_K_per_cm3": 5.3e+18, "conduction_bottom_at": "zone-boundary point k = (0, 0, 1)", "distance_to_the_next_conduction_band_eV": 1.72, "hole_mass_mₑ": 0.63, "hole_masses_by_direction_mₑ": {"in the ab plane": 0.47, "along c": 2.0}, "hole_density_of_states_mass_mₑ": 0.74, "effective_density_of_valence_states_at_300_K_per_cm3": 1.6e+19, "valence_top_at": "zone-boundary point k = (0, 0, 1)", "distance_to_the_next_valence_band_eV": 0.47}, "ground_state": {"method": "r²SCAN+rVV10", "program": "dft", "energy_above_hull_meV_per_atom": 0, "magnetic_order": "none"}, "run_times": {"this_property": ["r²SCAN+rVV10 single point with band energies, 2 runs (8 atoms, 5×5×5 k-mesh): 31 s (bands at 27 k-points) and 33 s (bands at 39 k-points) on 4 vCPUs (Intel Xeon).", "r²SCAN+rVV10 single point with band energies, 4 runs (8 atoms, 5×5×5 k-mesh): from 15 s (bands at 79 k-points) to 35 s (bands at 320 k-points) on 16 vCPUs (Intel Xeon), summing to 94 s.", "BoltzTraP2, band interpolation and Boltzmann transport (8 atoms, 2 bands, 192 irreducible k-points): 5 s on 4 vCPUs (AMD EPYC).", "Together these used 30 vCPU-minutes."]}}